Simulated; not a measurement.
{"formula": "NaSr2SbO", "space_group": "P4/mmm", "property": "relaxed structure and formation energy", "method": {"name": "r²SCAN+rVV10", "program": "dft"}, "notes": ["A learned potential took the relaxation's first steps, and DFT finished it. No distortion of lower symmetry was looked for, except any that an order of spins or orbitals brings, so the crystal may be unstable against one.", "The values with spin–orbit coupling rest on a further run, with no atom moved. All the others leave it out.", "The hull is built from a list of measured and predicted phases of these elements, in the same method. Most of those were relaxed by a learned potential and then loosely by DFT, which in a few left the potential's cell as it was.", "The formation energy is relative to bcc Na, fcc Sr (ferromagnetic in r²SCAN+rVV10, unlike the real metal; the moments lower that metal by about 8 meV per Sr atom), rhombohedral Sb and O₂ molecules.", "Our list of phases has no other structure of this formula, so none was compared.", "Without spin–orbit coupling, a narrow gap in r²SCAN+rVV10 of a compound of Sb, Te, Hg or Tl can be too wide as well as too narrow.", "With spin–orbit coupling a gap in r²SCAN+rVV10 is usually too narrow, so it needn't be nearer the real one than the gap without."], "values": {"formation_energy_eV_per_atom": -1.82, "energy_above_hull_meV_per_atom": 14, "cohesive_energy_eV_per_atom": 3.95, "band_gap_eV": 0.74, "gap_is_direct": true, "least_direct_gap_eV": 0.74, "density_g_per_cm3": 4.59, "volume_Å3_per_atom": 24.32, "magnetic_order": "none", "formation_energy_with_spin_orbit_eV_per_atom": -1.82, "band_gap_with_spin_orbit_eV": 0.63, "least_direct_gap_with_spin_orbit_eV": 0.63, "dimensions_of_bonding": 3, "is_polar": false, "nearest_neighbours_Å": {"Na–O": 2.37, "Sr–O": 2.53, "Sr–Sb": 3.47}, "neighbours": {"Na": "2 O at 2.37 Å (180° apart), 8 Sr at 3.47 Å and 4 Sb at 3.58 Å", "Sr": "2 O at 2.53 Å (180° apart), 4 Na at 3.47 Å and 4 Sb at 3.47 Å", "Sb": "8 Sr at 3.47 Å and 4 Na at 3.58 Å [cuboctahedron]", "O": "2 Na at 2.37 Å and 4 Sr at 2.53 Å [ONa₂Sr₄ octahedron]"}, "shortest_distances_of_other_pairs_Å": {"Sr–Sr": 3.58}, "lowest_mixture_of_other_formulas": [{"formula": "NaSrSb", "space_group": "P-62m", "share_of_atoms": 0.6, "formation_energy_eV_per_atom": -1.029, "structure_is_by_analogy": true}, {"formula": "SrO", "space_group": "Fm-3m", "share_of_atoms": 0.4, "formation_energy_eV_per_atom": -3.043, "structure_is_from": "the Materials Project"}], "energy_above_that_mixture_meV_per_atom": 14}, "structure": {"cell": {"a": 5.06, "c": 4.749}, "sites": [["Na", "1a", 0, 0, 0], ["Sr", "2e", 0, 0.5, 0.5], ["Sb", "1c", 0.5, 0.5, 0], ["O", "1b", 0, 0, 0.5]], "relaxed_in": "r²SCAN+rVV10", "before_relaxation": {"source": "a calculated one from the Alexandria database", "space_group": "P4/mmm", "cell": {"a": 5.121, "c": 4.804}, "sites": [["Na", "1a", 0, 0, 0], ["Sr", "2e", 0, 0.5, 0.5], ["Sb", "1c", 0.5, 0.5, 0], ["O", "1b", 0, 0, 0.5]]}}, "notes_on_the_results": {"notes": ["No moments survive from a start with parallel spins.", "The band gap is direct, at Γ."], "on_the_method": {"known_error": "On compounds with a large volume per atom in our tests, it missed measured formation enthalpies by 0.06 eV per atom and volumes by 1.7% on average. Its competing phases and elements may have used any of our builds. Put on one zero, their energies agreed within 0.13 meV per atom in nine of ten, but about one magnetic run in fifty ended in another state."}}, "run_times": {"relaxation_and_ground_state": ["The learned potential PET-MAD, first guess at the structure, which DFT may not use (5 atoms): 11 s on 4 vCPUs (AMD EPYC).", "r²SCAN+rVV10 single point, 3 runs (5 atoms): from 6 s (96 k-points) to 10 s (320 k-points) on 4 vCPUs (Intel Xeon), summing to 26 s.", "r²SCAN+rVV10 relaxation (5 atoms, 150 k-points, 5 steps): 10 s on 4 vCPUs (Intel Xeon).", "r²SCAN+rVV10 single point with band energies, 2 runs (5 atoms, 180 k-points): 5 s (bands at 3 k-points) and 9 s (bands at 113 k-points) on 4 vCPUs (Intel Xeon).", "r²SCAN+rVV10+SOC single point with band energies (5 atoms, 96 k-points, bands at 9 k-points): 9 s on 4 vCPUs (Intel Xeon).", "r²SCAN+rVV10+SOC single point with band energies (5 atoms, 96 k-points, with a search for the band edges over many further k-points): 6 s on 16 vCPUs (Intel Xeon).", "Together these used 6.3 vCPU-minutes."]}}